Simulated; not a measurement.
{"material": "amorphous Sn₀.₉Al₀.₁O₁.₉₅ on GaN", "family": "amorphous insulators on GaN and silicon carbide", "design": {"channel": "GaN", "host": "Sn", "guest": "Al", "share": 0.1, "nitrogen": 0}, "what": "one cell of amorphous Sn₀.₉Al₀.₁O₁.₉₅", "formula": "Al4Sn34O74", "method": "Quenched from the melt with the learned potential PET-MAD, which also gave the vibrations, and relaxed with its cell in r²SCAN (our DFT code). The gap with vibrations is from one snapshot, so its difference from the gap at rest is noisy. A gap is at Γ. It passes over one filled level for every 20 anions, and up to as many empty ones that are spread over fewer than ten atoms. The optical permittivity is from r²SCAN in VASP.", "check_against_measurements": {"summary": "Barriers for holes were compared with 18 photoemission values from three groups, mostly of simple oxides on GaN. A change of insulator within one group's values was 0.63 eV off, against 1.03 eV for predicting no change, but among the metal oxides alone it was hardly better than predicting no change. Barriers for electrons failed the same check (1.6 eV off, no better than no change), and oxynitrides, the interface's own dipole and the other properties are unchecked.", "properties": {"barrier for holes": {"bar": "missed, with an error in a change of 0.63 eV, where 0.5 was allowed and predicting no change gives 1.03", "least_change_taken_as_resolved": "0.65 eV"}}, "failed": {"barrier for electrons": "an error in a change of 1.63 eV, against a bar of 0.50 and 1.60 for predicting no change"}}, "known_limit": "Against 12 measured cases on GaN and SiC, ten of this method's conduction edges were within about 0.8 eV, as often high as low. MgO's was about 3 eV too low, and that of an oxide of Al and Ti 1.5 eV too high. So a change in the barrier for electrons between insulators was no better than predicting none.", "caveats": ["By our own rule, a cell is partly crystallised if its cations' strongest Bragg peak is over half a perfect crystal's. Glassy ones have 0.15 to 0.4 of it, and some lie between.", "The hybrid's gaps of these glasses can miss those of real films by about 2 eV either way. Silica's is 9.9 eV against a measured 8.9 (Afanas'ev and Stesmans, 2000), and MgO's barriers on GaN are 2.3 eV for holes and 0.1 for electrons, against a measured 1.2 and 2.8 (Supardan and colleagues, 2019)."], "quench_ps": 14.4, "partly_crystallised": false, "density_g_cm3": 5.874, "optical_permittivity_zz": 3.897, "gap_ev": {"r2scan": 1.589, "hse06": 2.607, "dielectric_dependent_pbe0": 3.403, "dielectric_dependent_pbe0_with_vibrations": 3.07}, "cations": {"Al": {"anions_around": 4.75, "median_bond_angstrom": 1.838}, "Sn": {"anions_around": 5.794, "median_bond_angstrom": 2.065}}, "largest_force_left_ev_angstrom": 0.055, "structure_from_learned_potential": {"lattice_angstrom": [[11.508, 0.0, 0.0], [0.0, 11.508, 0.0], [0.0, 0.0, 11.508]], "sites_fractional": [["Sn", 0.4787, 0.0295, 0.4463], ["O", 0.003, 0.6913, 0.1734], ["Sn", 0.8813, 0.6157, 0.5419], ["O", 0.0192, 0.3051, 0.7246], ["O", 0.2255, 0.0133, 0.7396], ["Sn", 0.634, 0.9772, 0.1916], ["Al", 0.7872, 0.4832, 0.8476], ["O", 0.8521, 0.7105, 0.9433], ["O", 0.3848, 0.1073, 0.5749], ["O", 0.4989, 0.8516, 0.1746], ["O", 0.7199, 0.2588, 0.4166], ["Sn", 0.5468, 0.3317, 0.3854], ["Sn", 0.3878, 0.2875, 0.6227], ["O", 0.8996, 0.3885, 0.4904], ["O", 0.7413, 0.8319, 0.1692], ["O", 0.9416, 0.5209, 0.8495], ["O", 0.2327, 0.8653, 0.4793], ["Sn", 0.1439, 0.1634, 0.7393], ["O", 0.6669, 0.556, 0.813], ["Sn", 0.0491, 0.6518, 0.7772], ["O", 0.986, 0.0764, 0.7526], ["O", 0.224, 0.905, 0.0724], ["Sn", 0.3725, 0.4978, 0.1436], ["Sn", 0.3305, 0.5739, 0.7631], ["O", 0.7799, 0.3585, 0.7601], ["O", 0.3484, 0.1864, 0.772], ["O", 0.6689, 0.9874, 0.0143], ["O", 0.4616, 0.6433, 0.6641], ["O", 0.7963, 0.4614, 0.0023], ["O", 0.4868, 0.8519, 0.4597], ["Sn", 0.1978, 0.8613, 0.6519], ["Sn", 0.0684, 0.3923, 0.892], ["O", 0.2011, 0.2647, 0.6056], ["O", 0.3246, 0.1489, 0.0744], ["O", 0.0194, 0.4329, 0.0569], ["Sn", 0.2442, 0.0322, 0.1864], ["Sn", 0.8847, 0.3027, 0.0809], ["O", 0.9069, 0.7238, 0.6783], ["Sn", 0.9273, 0.9022, 0.7042], ["O", 0.355, 0.673, 0.4496], ["O", 0.3096, 0.6559, 0.0701], ["O", 0.1664, 0.5098, 0.809], ["Sn", 0.7519, 0.0809, 0.4784], ["Al", 0.4645, 0.7801, 0.5937], ["O", 0.614, 0.7698, 0.9563], ["O", 0.9351, 0.938, 0.0627], ["Al", 0.4207, 0.1965, 0.2009], ["Sn", 0.5786, 0.6921, 0.8004], ["Sn", 0.0793, 0.8679, 0.403], ["Sn", 0.4894, 0.7093, 0.064], ["O", 0.7178, 0.1291, 0.8291], ["Sn", 0.3434, 0.2659, 0.9341], ["O", 0.1901, 0.4676, 0.4844], ["O", 0.6258, 0.4605, 0.3105], ["Sn", 0.8493, 0.733, 0.2646], ["Sn", 0.6838, 0.4603, 0.1482], ["Sn", 0.9301, 0.5923, 0.0399], ["O", 0.5348, 0.114, 0.1344], ["Sn", 0.6195, 0.1517, 0.979], ["O", 0.7935, 0.9064, 0.8212], ["O", 0.9039, 0.1053, 0.3958], ["O", 0.2375, 0.4905, 0.2658], ["O", 0.7945, 0.6013, 0.1653], ["O", 0.0408, 0.9179, 0.5699], ["O", 0.8439, 0.3868, 0.2289], ["O", 0.9396, 0.259, 0.9244], ["O", 0.0834, 0.6641, 0.9634], ["O", 0.4349, 0.3498, 0.2211], ["O", 0.6385, 0.9901, 0.3677], ["O", 0.0988, 0.9975, 0.2748], ["O", 0.3759, 0.4098, 0.7451], ["O", 0.2111, 0.686, 0.6905], ["O", 0.0743, 0.2933, 0.4024], ["O", 0.7101, 0.2767, 0.071], ["Sn", 0.7907, 0.8611, 0.9938], ["O", 0.379, 0.3476, 0.4553], ["O", 0.0716, 0.8328, 0.7832], ["Sn", 0.3948, 0.7894, 0.3191], ["O", 0.7949, 0.9629, 0.6068], ["O", 0.4516, 0.6432, 0.2328], ["O", 0.74, 0.5291, 0.5865], ["O", 0.1701, 0.2487, 0.8923], ["O", 0.2747, 0.188, 0.2775], ["O", 0.7954, 0.6885, 0.4169], ["O", 0.5112, 0.0247, 0.808], ["O", 0.2956, 0.4111, 0.0134], ["O", 0.0466, 0.689, 0.434], ["O", 0.7704, 0.0853, 0.2042], ["O", 0.9217, 0.8806, 0.3272], ["O", 0.2124, 0.7563, 0.2744], ["Sn", 0.1612, 0.7472, 0.0972], ["Sn", 0.6574, 0.9827, 0.7272], ["O", 0.4269, 0.6591, 0.8849], ["O", 0.5112, 0.2753, 0.9404], ["O", 0.3627, 0.9715, 0.3077], ["O", 0.9765, 0.1995, 0.1899], ["Sn", 0.2027, 0.6168, 0.3977], ["O", 0.5986, 0.8174, 0.6803], ["Sn", 0.8645, 0.2042, 0.7743], ["Sn", 0.2359, 0.337, 0.356], ["Sn", 0.7383, 0.3594, 0.5841], ["Al", 0.3844, 0.0341, 0.7205], ["O", 0.3742, 0.8798, 0.6702], ["O", 0.0133, 0.538, 0.6272], ["O", 0.6034, 0.0661, 0.5745], ["O", 0.5396, 0.5294, 0.0676], ["Sn", 0.0623, 0.3804, 0.5663], ["O", 0.8104, 0.1984, 0.608], ["O", 0.5623, 0.329, 0.5666], ["Sn", 0.9012, 0.2749, 0.3496], ["Sn", 0.9287, 0.0251, 0.2133], ["O", 0.4931, 0.1723, 0.3449]]}, "structure_after_r2scan": {"lattice_angstrom": [[11.597, -0.17, -0.199], [-0.17, 11.412, -0.163], [-0.199, -0.163, 11.389]], "sites_fractional": [["Sn", 0.4815, 0.0338, 0.4452], ["O", 0.9995, 0.6997, 0.1733], ["Sn", 0.8845, 0.6098, 0.5324], ["O", 0.0201, 0.3056, 0.7216], ["O", 0.2278, 0.018, 0.7393], ["Sn", 0.634, 0.9823, 0.1861], ["Al", 0.7847, 0.4852, 0.8414], ["O", 0.8558, 0.7103, 0.9388], ["O", 0.3886, 0.1081, 0.574], ["O", 0.4966, 0.8541, 0.1668], ["O", 0.7206, 0.2588, 0.4146], ["Sn", 0.5453, 0.3372, 0.3857], ["Sn", 0.3914, 0.2888, 0.6256], ["O", 0.9037, 0.3947, 0.4903], ["O", 0.7374, 0.8337, 0.1669], ["O", 0.9409, 0.5181, 0.8475], ["O", 0.2139, 0.8225, 0.4883], ["Sn", 0.1394, 0.1629, 0.7331], ["O", 0.6606, 0.5518, 0.8108], ["Sn", 0.0456, 0.6512, 0.7806], ["O", 0.9846, 0.0752, 0.7541], ["O", 0.214, 0.904, 0.0755], ["Sn", 0.373, 0.5004, 0.1502], ["Sn", 0.3259, 0.5726, 0.7691], ["O", 0.7777, 0.3541, 0.7589], ["O", 0.3579, 0.1885, 0.773], ["O", 0.6728, 0.99, 0.0113], ["O", 0.451, 0.6399, 0.6662], ["O", 0.7969, 0.457, 0.9958], ["O", 0.4861, 0.8586, 0.4602], ["Sn", 0.1944, 0.8587, 0.663], ["Sn", 0.0728, 0.3922, 0.8981], ["O", 0.2024, 0.2653, 0.6059], ["O", 0.3202, 0.1462, 0.0733], ["O", 0.0198, 0.437, 0.0607], ["Sn", 0.2378, 0.033, 0.1918], ["Sn", 0.8846, 0.303, 0.0786], ["O", 0.9078, 0.7242, 0.6711], ["Sn", 0.9257, 0.9013, 0.7031], ["O", 0.3707, 0.6769, 0.4544], ["O", 0.3138, 0.6563, 0.0737], ["O", 0.1655, 0.5057, 0.8091], ["Sn", 0.7557, 0.0787, 0.474], ["Al", 0.4482, 0.7709, 0.5822], ["O", 0.6211, 0.7662, 0.9551], ["O", 0.9297, 0.9441, 0.0646], ["Al", 0.4205, 0.1954, 0.1968], ["Sn", 0.5772, 0.6894, 0.7947], ["Sn", 0.067, 0.866, 0.4091], ["Sn", 0.4964, 0.7049, 0.0609], ["O", 0.7206, 0.1271, 0.8242], ["Sn", 0.343, 0.2666, 0.9364], ["O", 0.1989, 0.4792, 0.4969], ["O", 0.633, 0.4569, 0.3065], ["Sn", 0.8428, 0.7329, 0.2618], ["Sn", 0.683, 0.4526, 0.1406], ["Sn", 0.928, 0.5925, 0.0384], ["O", 0.5322, 0.1132, 0.1279], ["Sn", 0.6102, 0.1451, 0.9654], ["O", 0.7927, 0.9029, 0.8171], ["O", 0.9101, 0.1107, 0.4009], ["O", 0.2443, 0.4965, 0.274], ["O", 0.7887, 0.6013, 0.1564], ["O", 0.0447, 0.9278, 0.5739], ["O", 0.8463, 0.3904, 0.2274], ["O", 0.9452, 0.2574, 0.9251], ["O", 0.0843, 0.66, 0.965], ["O", 0.4342, 0.3507, 0.2222], ["O", 0.6354, 0.9906, 0.364], ["O", 0.0972, 0.9923, 0.2844], ["O", 0.3768, 0.411, 0.7516], ["O", 0.2095, 0.6871, 0.7036], ["O", 0.075, 0.304, 0.4012], ["O", 0.7111, 0.2707, 0.0659], ["Sn", 0.788, 0.8588, 0.9911], ["O", 0.3804, 0.3505, 0.4585], ["O", 0.0692, 0.8347, 0.7881], ["Sn", 0.4027, 0.789, 0.3123], ["O", 0.7949, 0.9581, 0.5998], ["O", 0.466, 0.6431, 0.2362], ["O", 0.7474, 0.527, 0.5913], ["O", 0.1718, 0.2473, 0.8885], ["O", 0.2725, 0.1909, 0.2782], ["O", 0.7911, 0.6809, 0.411], ["O", 0.5169, 0.0275, 0.8105], ["O", 0.2912, 0.4111, 0.0162], ["O", 0.0357, 0.6816, 0.4246], ["O", 0.7718, 0.0899, 0.2156], ["O", 0.9112, 0.884, 0.3334], ["O", 0.2222, 0.7487, 0.2761], ["Sn", 0.1644, 0.7416, 0.1025], ["Sn", 0.6586, 0.9791, 0.7211], ["O", 0.4295, 0.664, 0.888], ["O", 0.51, 0.2787, 0.9492], ["O", 0.3571, 0.9685, 0.3103], ["O", 0.9756, 0.2019, 0.1904], ["Sn", 0.2059, 0.6326, 0.4157], ["O", 0.5899, 0.8151, 0.6761], ["Sn", 0.866, 0.2037, 0.7729], ["Sn", 0.2359, 0.3437, 0.3582], ["Sn", 0.7424, 0.356, 0.5814], ["Al", 0.3868, 0.037, 0.7203], ["O", 0.3702, 0.8805, 0.666], ["O", 0.0179, 0.5439, 0.6271], ["O", 0.6092, 0.0705, 0.5745], ["O", 0.5377, 0.5253, 0.0661], ["Sn", 0.0689, 0.3864, 0.5695], ["O", 0.8191, 0.1981, 0.6033], ["O", 0.5655, 0.3295, 0.5676], ["Sn", 0.8987, 0.2781, 0.3481], ["Sn", 0.9274, 0.028, 0.219], ["O", 0.4928, 0.1738, 0.3423]]}, "run_times": ["r²SCAN and HSE06 on the channel's crystal in our DFT code (4 atoms): 11 s on 16 vCPUs (Intel Xeon).", "melt, quench and vibrations of the glass with PET-MAD, 6 runs (112 atoms): 1,582 to 2,910 s each on 4 vCPUs (AMD EPYC, Intel Xeon).", "r²SCAN relaxation of the glass in our DFT code, 6 runs (112 atoms): 161 to 542 s each on 16 vCPUs (AMD EPYC).", "levels of the glass in our DFT code, once with HSE06 and twice with dielectric-dependent PBE0, 6 runs (112 atoms): 300 to 754 s each on 16 vCPUs (AMD EPYC, Intel Xeon).", "melt and quench of the insulator on the channel with PET-MAD, 10 runs (295 atoms): 721 to 1,666 s each on 16 vCPUs (AMD EPYC, Intel Xeon).", "r²SCAN relaxation of the stack in our DFT code, 10 runs (385 atoms): 382 to 827 s each on 16 vCPUs (AMD EPYC, Intel Xeon)."]}